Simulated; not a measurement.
{"fragment": "CH3NC(CH3)NCH2", "formula": "C4H8N2", "face": "CoSi₂(110)", "about": "Part of a network of reactions for the thermal atomic layer deposition of CoSi2 on itself. The slab was cut from the crystal at rev-vdW-DF2's lattice (a = 5.349 Å), and is 7.6 Å thick, with its lowest 60% of atoms held and Co and Si outermost. In rev-vdW-DF2 its surface energy is 16% above that of the lowest face that was tried, (111), at chemical potentials midway between those of the film's equilibria with its two neighbouring solids. In rev-vdW-DF2's tests of this slab with Cl, CO and an adatom, a finer k-mesh than the energies' moved an energy of adsorption by up to 0.03 eV (1.8%), a wider cell (where the site was the same) by 0.02 eV (1.3%), and more held layers by 0.03 eV (1.8%), where the percentages are of those energies' mean size.", "method": "Plane-wave PAW DFT. rev-vdW-DF2 made the structures and vibrations, from starts that learned potentials proposed, and r²SCAN+rVV10, optB88-vdW and RPBE are single points on those structures. optB88-vdW is close kin to rev-vdW-DF2, so their agreement shows little, and RPBE has no dispersion, so it binds large fragments too weakly. A star marks what is adsorbed. Each fragment is alone in its cell on a clean face, where a film that grows is crowded and rough. Energies are electronic, with no zero-point energy unless they say so. The slab is Co30Si60, with its lowest 54 atoms held, in a cell of 1.21 nm² by 25 Å, with a dipole correction. Its k-mesh is 2×2 shifted for structures and 3×3 shifted for energies, which are extrapolated from a Gaussian smearing of 0.2 eV. Each energy had a search for lower electronic states. rev-vdW-DF2's also tested for a magnet, and the other methods have spin only where it found one. Free molecules and solids were relaxed in rev-vdW-DF2 too, in cells and meshes of their own, and each method has one cutoff for them and the slab. Atoms count as bonded within 1.22 times the sum of their covalent radii plus 0.1 Å, and hollows of different stacking aren't told apart. Wavenumbers are with the slab held still, so by the reduced mass the stretch of a bond to one of its atoms is too low, by up to about half where that atom is much the lighter.", "search": "The learned potential PET-MAD relaxed 112 starts, which were made by docking it at random sites. It then tried 96 changes to the lowest. Another learned potential relaxed 144 more starts. DFT relaxed 3 of the proposed structures.", "known_errors": ["Against 9 binding energies of H, O and small molecules on Ru, Rh and Ir, derived from measurements, the mean absolute error was 0.33 eV (29% of the mean size) in rev-vdW-DF2, 0.49 (43%) in r²SCAN+rVV10, 0.33 (29%) in optB88-vdW and 0.29 (25%) in RPBE. In rev-vdW-DF2, all of them were too strong. RPBE's error is mostly that of NH₃ and two alkanes, which it binds too weakly or not at all. In rev-vdW-DF2, 7 differences between them of over 0.2 eV (0.61 on average) were 25% off, and 100% had the right sign. So rev-vdW-DF2 missed our pass mark (0.2 eV and 25%, with differences under 50% off and 85% right in sign). Trends between faces are barely tested. No measured case had a halogen, a precursor or a large ligand, or was on Mo or a compound.", "A random 75 early fragments were searched again, about three times as hard and from another seed. In rev-vdW-DF2 that found a state over 0.1 eV lower (3% of a mean formation energy) in 6 of them, by at most 0.8 eV. The larger ones among them had had about 50 to 65 starts on PET-MAD, where later ones have 112."], "first_starts_that_became_something_else_on_PET-MAD": {"CH3CNCH3* + CH2N*": 1}, "adsorption_energy_eV": {"reaction": "CH3NC(CH3)NCH2(g) → CH3NC(CH3)NCH2*", "rev-vdW-DF2": -3.37, "r²SCAN+rVV10": -3.74, "optB88-vdW": -3.41, "RPBE": -2.04, "range": "1.70 eV, 54% of their mean size (0.37 eV without RPBE)", "signs": "agree"}, "formation_energy_eV": {"reaction": "4 CH4(g) + 2 NH3(g) → CH3NC(CH3)NCH2* + 7 H2(g)", "rev-vdW-DF2": 2.77, "r²SCAN+rVV10": 3.18, "optB88-vdW": 2.62, "RPBE": 4.75, "range": "2.13 eV, 64% of their mean size (0.56 eV without RPBE)", "signs": "agree"}, "desorption": {"about": "Whole, by detailed balance with an ideal gas, assuming that every collision sticks with no barrier, on 15 sites a nm². It may react sooner. The adsorbate's atoms vibrate harmonically on a rigid slab, with imaginary modes and those under 50 cm⁻¹ raised to that, which understates the entropy of what is loosely bound.", "°C": [200, 300, 400], "rev-vdW-DF2_zero_point_change_on_adsorbing_eV": 0.1, "free_energy_of_adsorption_at_10_Pa_eV": {"rev-vdW-DF2": [-1.81, -1.5, -1.2], "r²SCAN+rVV10": [-2.18, -1.87, -1.56], "optB88-vdW": [-1.85, -1.54, -1.23], "RPBE": [-0.48, -0.17, 0.14]}, "log10_rate_constant_per_s": {"rev-vdW-DF2": [-15.4, -9.3, -5.1], "r²SCAN+rVV10": [-19.3, -12.5, -7.8], "optB88-vdW": [-15.8, -9.7, -5.4], "RPBE": [-1.2, 2.4, 4.9], "range": [18.1, 14.9, 12.7], "range_without_RPBE": [3.9, 3.2, 2.7]}}, "in_rev-vdW-DF2": {"bonded": "C to 1 Si; N to 1 Si; N to 1 Co", "bonds_to_the_slab_Å": {"C1–Si(s)": [1.95], "N4–Si(s)": [1.8], "N10–Co(s)": [1.96]}, "own_bonds_Å": {"C1–N4": 1.46, "N4–C5": 1.36, "C5–C6": 1.5, "C5–N10": 1.32, "N10–C11": 1.46}, "bader_charge_e": -1.24, "bader_charges_e": {"C1": -0.27, "N4": -1.43, "C5": 1.02, "C6": 0.02, "N10": -1.12, "C11": 0.33}, "work_function_eV": {"clean": 5.09, "with_it": 4.03}, "d_band_centre_of_the_bonded_atoms_when_clean_eV": -1.17, "largest_move_of_a_slab_atom_Å": 0.3, "wavenumbers_cm-1": "53 88 112 134 146 176 224 249 307 349 381 518 559 567 653 710 846 966 1005 1028 1088 1120 1128 1158 1174 1353 1368 1386 1399 1419 1429 1444 1456 1523 2892 2919 2958 2979 2980 3010 3021 3065", "poses_and_their_eV_above_it_on_the_structures_mesh": [["C to 1 Si; N to 1 Si; N to 1 Co", 0.0], ["C to 1 Si; N to 1 Co; N to 1 Si", 0.15], ["C to 1 Si; N to 1 Si; N to 1 Co and 1 Si", 0.29]], "structure_Å": "C1 0.00 0.00 1.72; H2 -0.28 1.01 2.07; H3 0.75 -0.43 2.41; N4 -1.16 -0.87 1.57; C5 -1.55 -1.79 2.49; C6 -1.20 -1.57 3.94; H7 -0.62 -2.41 4.34; H8 -2.12 -1.47 4.54; H9 -0.63 -0.64 4.07; N10 -2.25 -2.82 2.06; C11 -2.83 -3.76 3.00; H12 -2.72 -3.46 4.05; H13 -2.36 -4.75 2.87; H14 -3.91 -3.88 2.78; Si(s) 0.82 0.15 -0.04; Si(s) -1.95 -0.85 -0.06; Co(s) -2.53 -3.12 0.14"}, "run_times": ["a search for a fragment's poses with the learned potential PET-MAD (104 atoms): 1,006 s on 16 vCPUs (AMD EPYC).", "relaxations with a learned potential, and not DFT (104 atoms): 37 s on one shared H100.", "rev-vdW-DF2 relaxation of a slab, 4 runs (90 to 104 atoms): 25 to 205 s each on 16 vCPUs (AMD EPYC, Intel Xeon).", "rev-vdW-DF2 single point on a slab, with a search for lower electronic states, 3 runs (90 to 104 atoms): 59 to 470 s each on 16 vCPUs (AMD EPYC, Intel Xeon).", "r²SCAN+rVV10 single point on a slab, with a search for lower electronic states, 2 runs (90 to 104 atoms): 132 to 273 s each on 16 vCPUs (AMD EPYC, Intel Xeon).", "optB88-vdW single point on a slab, with a search for lower electronic states, 2 runs (90 to 104 atoms): 75 to 154 s each on 16 vCPUs (AMD EPYC, Intel Xeon).", "RPBE single point on a slab, with a search for lower electronic states, 2 runs (90 to 104 atoms): 38 to 93 s each on 16 vCPUs (AMD EPYC, Intel Xeon).", "rev-vdW-DF2 force constants of an adsorbate by finite differences in the DFT code, 3 runs (104 atoms): 379 to 729 s each on 16 vCPUs (AMD EPYC)."]}